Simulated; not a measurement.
{"formula": "La2MnN3", "space_group": "Immm", "property": "electric field gradients and quadrupole couplings", "method": {"name": "r²SCAN", "program": "dft", "known_error": "In our tests on 74 crystals, none a known magnet or with a U, 83 quadrupole couplings lay typically 10% from the measured ones, but small ones can be far off, and in four salts with nearly degenerate d orbitals Fe's Mössbauer splittings were mostly 1.6 to 3 times too large."}, "notes": ["The gradients are for atoms at rest. Vzz is the tensor's principal value of largest size. A coupling is the size of eQVzz/h, for the isotope's tabulated quadrupole moment Q (Stone, IAEA, INDC(NDS)-0833, 2021). A site's number counts its element's sites in the structure's order.", "The gradients are those of the magnetic state, whose order, uneven filling of the orbitals or slight distortion can give a site a gradient or an asymmetry that the structure's symmetry forbids. Where it makes a site's atoms differ, the largest is given. An NQR line leaves out the hyperfine field of that order, which would split it.", "The remaining notes are on the crystal's structure and ground state.", "r²SCAN can choose the wrong magnetic order, or give one to a crystal that really has none."], "caution": "The crystal's structure or ground state is in some doubt; see the notes after the results.", "values": {"sites": {"La": {"Vzz_1e21_V_per_m2": -3.41, "asymmetry": 0.05, "isotope": "139La", "quadrupole_coupling_size_MHz": 17.0, "highest_NQR_line_MHz": 3.64}, "Mn": {"Vzz_1e21_V_per_m2": 13.8, "asymmetry": 0.04, "Vzz_axis": "along a", "isotope": "55Mn", "quadrupole_coupling_size_MHz": 110, "highest_NQR_line_MHz": 33.1}, "N1": {"Vzz_1e21_V_per_m2": -3.31, "asymmetry": 0.35, "isotope": "14N", "quadrupole_coupling_size_MHz": 1.64, "highest_NQR_line_MHz": 1.37}, "N2": {"Vzz_1e21_V_per_m2": -1.55, "asymmetry": 0.64, "isotope": "14N", "quadrupole_coupling_size_MHz": 0.765, "highest_NQR_line_MHz": 0.696}}}, "structure": {"cell": {"a": 3.624, "b": 3.911, "c": 12.909}, "sites": [["La", "4i", 0, 0, 0.3507], ["Mn", "2a", 0, 0, 0], ["N", "2d", 0.5, 0, 0.5], ["N", "4i", 0, 0, 0.1571]], "relaxed_in": "r²SCAN", "starting_structure": "a guess, made by putting other elements into another crystal's structure, and relaxing or resizing it with learned potentials"}, "ground_state": {"method": "r²SCAN", "program": "dft", "energy_above_hull_meV_per_atom": 0, "magnetic_order": "antiferromagnetic"}, "notes_on_the_results": {"notes": ["By Löwdin's projections, Mn's d orbitals hold 5.32 electrons, and dxy + dx²−y² − (dxz + dyz)/2 − dz² is −0.05, with z along the axis of Vzz. These counts move charge from anions to cations, so they compare only between sites with like neighbours, and to about 0.03 electron. A positive imbalance makes Vzz more positive, but uneven p orbitals, which aren't counted, often outweigh it.", "The remaining notes are on the crystal's structure and ground state.", "Learned potentials relaxed some other structures of this formula and put them higher, and DFT didn't calculate them, so one may still be lower.", "Calculated moments can open a gap as narrow as this crystal's in one that is really a metal, as r²SCAN's do in TaSe₂, though a real gap may also be wider."]}, "run_times": {"this_property": ["r²SCAN single point with electric field gradients (12 atoms, 200 k-points, spin-polarised): 12 s on 16 vCPUs (AMD EPYC).", "r²SCAN single point (12 atoms, 200 k-points, spin-polarised): 15 s on 16 vCPUs (AMD EPYC).", "Together these used 7.2 vCPU-minutes."]}}